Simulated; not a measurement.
{"formula": "FeCo10B3", "space_group": "Fm-3m", "property": "vacancy", "of": {"defect": "B vacancy", "charge": 0}, "method": {"name": "r²SCAN supercell, relaxed in a fixed cell", "program": "dft", "known_error": "In 25 pure metals the vacancy's energy was 0.3 eV from the measured one on average and up to 1.1 eV off; no alloy or metallic compound was checked, and of magnetic compounds only two oxides, whose O vacancies were 0.3 and 0.9 eV too high."}, "notes": ["It is in a ferromagnetic supercell of 112 atoms that repeats every 10.3 Å.", "In the compound the chemical potential of B is at most its element's, and wherever it is lower, the vacancy costs less by as much.", "The remaining notes are on the crystal's structure and ground state.", "r²SCAN puts the magnetic metals Cr, Fe and Co too low in energy beside many of their compounds, so one that has been made can seem unstable, most of all where that element is among its competing phases.", "r²SCAN can give a metal moments that are too large, or that the real one lacks, and can choose the wrong order."], "values": {"formation_energy_with_its_atom_put_in_its_element_eV": 1.5, "the_same_with_no_atom_moved_eV": 1.75, "element_as": "α-rhombohedral B (space group R-3m)", "change_of_net_moment_muB": 1.6}, "structure": {"cell": {"a": 10.345}, "sites": [["Fe", "8c", 0.25, 0.25, 0.25], ["Co", "32f", 0.3804, 0.3804, 0.3804], ["Co", "48h", 0, 0.1686, 0.1686], ["B", "24e", 0.2785, 0, 0]], "relaxed_in": "r²SCAN", "starting_structure": "a calculated one from the Alexandria database"}, "ground_state": {"method": "r²SCAN", "program": "dft", "energy_above_hull_meV_per_atom": 71, "magnetic_order": "ferromagnetic"}, "notes_on_the_results": {"notes": ["Relaxing moves the nearest atoms: 8 Co by 0.06 Å inwards.", "A learned potential (PET-OMat) gave DFT its first guess, and found no other low minimum by pushing the atoms around this vacancy."]}, "run_times": {"this_property": ["Choice of a supercell: 1 s on 16 vCPUs (Intel Xeon).", "The learned potential PET-OMat, relaxations of a supercell with a vacancy (111 atoms, 1 defect position): 44 s on 16 vCPUs (AMD EPYC).", "r²SCAN relaxation in a fixed cell, 2 runs (3×3×3 k-mesh, spin-polarised): 2.9 min (112 atoms, 6 steps) and 7.7 min (111 atoms, 5 steps) on 16 vCPUs.", "r²SCAN single point, 3 runs (spin-polarised): from 27 s (28 atoms, 8×8×8 k-mesh) to 14 min (111 atoms, 128 k-points) on 16 vCPUs, summing to 17 min.", "r²SCAN single point (28 atoms, 108 k-points, spin-polarised): 39 s on 4 vCPUs (Intel Xeon).", "Together these used 7.6 vCPU-hours.", "Its runs, timed or not, include those on the perfect crystal, but not any shared ones behind its element's energy."]}}